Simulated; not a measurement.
{"formula": "FeCr2S4", "space_group": "Fd-3m", "property": "relaxed structure and ground state", "method": {"name": "r²SCAN0", "program": "dft", "in_general": "The crystal is relaxed with density functional theory in a plane-wave PAW code, using r²SCAN0, a hybrid of r²SCAN with a quarter of exact exchange, with spin. DFT starts from a learned potential's guess (PET-MAD or PET-OMat) where that lies near the starting structure, and from the starting structure too where the guess goes far. A few collinear magnetic orders are tried wherever a moment survives, and the relaxation keeps the starting symmetry unless such an order lowers it. All this is at 0 K, for perfectly ordered crystals, without zero-point energy, spin–orbit coupling, a Hubbard U or long-range dispersion forces. Here r²SCAN relaxes each crystal first and searches its magnetic orders. r²SCAN0 then relaxes it again on a coarser k-mesh, and its energy is corrected to the usual mesh by the change that r²SCAN shows between the two. In HSE06, where we tested it, that leaves an error of about 2 meV per atom in an insulator, and up to 20 in a metal. Where both functionals give a crystal no moments and a gap of over 0.15 eV, and r²SCAN shows that the coarser mesh displaces its structure, that is corrected in the same way."}, "caution": "Some of these results are doubtful; see the notes after them.", "structure": {"origin_choice": 2, "cell": {"a": 10.057}, "sites": [["Fe", "8a", 0.125, 0.125, 0.125], ["Cr", "16d", 0.5, 0.5, 0.5], ["S", "32e", 0.2606, 0.2606, 0.2606]], "relaxed_in": "r²SCAN0", "starting_structure": "a measured one from the Crystallography Open Database", "before_relaxation": {"space_group": "Fd-3m", "origin_choice": 2, "cell": {"a": 9.998}, "sites": [["Fe", "8a", 0.125, 0.125, 0.125], ["Cr", "16d", 0.5, 0.5, 0.5], ["S", "32e", 0.258, 0.258, 0.258]]}}, "values": {"volume_Å3_per_atom": 18.16, "density_g_per_cm3": 3.76, "formation_energy_eV_per_atom": -1.186, "band_gap_eV": 2.77, "least_direct_gap_eV": 3.21, "magnetic_order": "ferrimagnetic", "net_spin_moment_μB_per_formula_unit": 2.0, "largest_atomic_spin_moment_μB": 3.51}, "measured": ["Measured at an unlisted temperature: a = 9.998 Å (Riedel et al., Journal of Solid State Chemistry, 1981; COD 9012149). The relaxed volume is 1.8% larger. In the measured cell, the relaxed fractional coordinates put every atom within 0.05 Å of its measured place."], "notes_on_the_results": {"notes": ["Relaxed FeCr₂S₄: space group Fd-3m, 14 atoms in the primitive cell, 18.16 Å³ per atom, 3.76 g/cm³", "Neighbours: Fe has 4 S at 2.36 Å [FeS₄ tetrahedron]. Cr has 6 S at 2.41 Å [CrS₆ octahedron, angles 85 to 95°]. S has 1 Fe at 2.36 Å and 3 Cr at 2.41 Å. The shortest Cr–Cr distance is 3.56 Å.", "Formation energy: −1.186 eV per atom, from ferromagnetic bcc Fe (space group Im-3m), antiferromagnetic bcc Cr (space group Im-3m) and orthorhombic S₈ (space group Fddd).", "Magnetism: ferrimagnetic, with a net moment of 2.00 μB per formula unit (μ₀M = 0.183 T). Spins are parallel out to 3.56 Å, and opposed in all of the Cr–Fe pairs at 4.17 Å and in none of the Fe–Fe pairs at 4.35 Å. The moments within atomic spheres, whose radii are about 0.4 of each atom's shortest bond and so grow with it, are Fe −3.51, Cr 2.83, S −0.10 μB. r²SCAN searched the magnetic orders from 18 collinear starts. r²SCAN0 ran two states with opposed spins, and at least the lowest was then relaxed in it, as were parallel spins. In r²SCAN0 it lies 10.3 meV per Fe or Cr atom below them. In r²SCAN itself, the best order with opposed spins lies 53 meV per Fe or Cr atom below parallel spins.", "The d or f electrons can settle in several states. Started from orbitals that a U had ordered, they end 117 meV per atom lower than from the usual start, before r²SCAN0 moves any atom, and that state is given. The U itself isn't in the result.", "r²SCAN had relaxed the crystal to 17.62 Å³ per atom.", "In our tests HSE06 gave gaps of over 1 eV to several magnetic chalcogenides of V to Ni that may really be metals. So this one's gap may be false too, and its energy and structure are less sure than usual.", "Band gap (r²SCAN0): 2.77 eV, from the top of the valence bands at Γ in the minority spin to the bottom of the conduction bands at X in the other. The least direct gap within one spin is 3.21 eV, at Γ. On this structure r²SCAN's gap is 0.38 eV, from a point near k = (0.73, 0.3, 0) to a point near k = (0.29, 0, 0), and its least direct gap within one spin is 0.45 eV. Here k is in the reciprocal axes of the conventional cell."], "on_the_method": {"caveats": ["In our tests HSE06 gave gaps of over 1 eV to several magnetic chalcogenides of V to Ni that may really be metals. So this one's gap may be false too, and its energy and structure are less sure than usual."]}}, "run_times": {"this_calculation": ["r²SCAN single point, 13 runs (14 atoms, spin-polarised): from 7 s (5×5×5 k-mesh, light settings) to 29 s (7×7×7 k-mesh) on 4 vCPUs (AMD EPYC), summing to 3.6 min.", "r²SCAN relaxation, 2 runs (14 atoms, 6×6×6 k-mesh, spin-polarised): 37 s (5 steps) and 76 s (4 steps) on 16 vCPUs.", "r²SCAN single point, 13 runs (14 atoms): from 7 s (5×5×5 k-mesh, light settings) to 49 s (4×4×4 k-mesh, spin-polarised) on 4 vCPUs (AMD EPYC), summing to 4.8 min.", "r²SCAN single point, 5 runs (spin-polarised): from 17 s to 63 s (both of those: 14 atoms, 7×7×7 k-mesh) on 16 vCPUs, summing to 2.9 min.", "r²SCAN relaxation, 2 runs (14 atoms, spin-polarised, 5 steps): 14 s (75 k-points) and 18 s (144 k-points) on 16 vCPUs (AMD EPYC).", "r²SCAN+U single point, 4 runs (14 atoms, 4×4×4 k-mesh, spin-polarised): 18 to 35 s each on 4 vCPUs (AMD EPYC), summing to 1.8 min.", "r²SCAN+U search for the lowest filling of the orbitals, 2 runs (14 atoms, 2×2×2 k-mesh, spin-polarised, light settings): 7 to 84 s each on 4 vCPUs (AMD EPYC).", "r²SCAN+U single point, 17 runs (spin-polarised): from 6 s (14 atoms, 32 k-points, light settings) to 52 s (28 atoms, 16 k-points, light settings) on 4 vCPUs (AMD EPYC), summing to 6.0 min.", "r²SCAN0 single point, 5 runs (14 atoms, 4×4×4 k-mesh, spin-polarised): 2.0 to 3.5 min each on 16 vCPUs, summing to 13 min.", "PBEsol+U single point, 9 runs (14 atoms, 2×2×2 k-mesh, spin-polarised): 8 to 62 s each on 4 vCPUs (AMD EPYC), summing to 3.0 min.", "PBEsol+U search for the lowest filling of the orbitals, 4 runs (14 atoms, 2×2×2 k-mesh, spin-polarised, light settings): 17 to 62 s each on 4 vCPUs (AMD EPYC), summing to 2.6 min.", "PBEsol+U single point, 10 runs (14 atoms, 2×2×2 k-mesh, spin-polarised): 6 to 36 s each on 4 vCPUs (AMD EPYC), summing to 1.9 min.", "r²SCAN0 single point, 4 runs (14 atoms, spin-polarised): from 42 s (4×4×4 k-mesh) to 87 s (3×3×3 k-mesh) on 16 vCPUs (AMD EPYC), summing to 4.5 min.", "r²SCAN0 relaxation, 3 runs (14 atoms, 4×4×4 k-mesh, spin-polarised): from 8.6 min to 13 min (both of those: 5 steps) on 16 vCPUs, summing to 33 min.", "r²SCAN0 relaxation (14 atoms, 4×4×4 k-mesh, spin-polarised, 4 steps): 2.7 min on 16 vCPUs (AMD EPYC).", "r²SCAN single point with band energies, 3 runs (14 atoms, 7×7×7 k-mesh, spin-polarised): from 26 s (bands at 35 k-points) to 68 s (bands at 63 k-points) on 16 vCPUs, summing to 2.4 min.", "r²SCAN0 single point with band energies (14 atoms, 3×3×3 k-mesh, bands at 6 k-points, spin-polarised): 74 s on 16 vCPUs (AMD EPYC).", "Together these used 18 vCPU-hours."]}}